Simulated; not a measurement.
{"formula": "Ba2ZnAs2", "space_group": "Ibam", "property": "relaxed structure and formation energy", "method": {"name": "r²SCAN+rVV10", "program": "dft", "known_error": "On compounds with a large volume per atom in our tests, it missed measured formation enthalpies by 0.06 eV per atom and volumes by 1.7% on average. Its competing phases and elements may have used any of our builds. Put on one zero, their energies agreed within 0.13 meV per atom in nine of ten, but about one magnetic run in fifty ended in another state."}, "notes": ["A learned potential took the relaxation's first steps, and DFT finished it. No distortion of lower symmetry was looked for, except any that an order of spins or orbitals brings, so the crystal may be unstable against one.", "The hull is built from a list of measured and predicted phases of these elements, in the same method. Most of those were relaxed by a learned potential and then loosely by DFT, which in a few left the potential's cell as it was.", "The formation energy is relative to bcc Ba, hcp Zn and grey As."], "caution": "Some of these results are doubtful; see the notes after them.", "values": {"formation_energy_eV_per_atom": -1.172, "energy_above_hull_meV_per_atom": 0, "cohesive_energy_eV_per_atom": 3.62, "band_gap_eV": 0.88, "gap_is_direct": false, "least_direct_gap_eV": 0.99, "density_g_per_cm3": 5.39, "volume_Å3_per_atom": 30.2, "magnetic_order": "none", "dimensions_of_bonding": 3, "is_polar": false, "nearest_neighbours_Å": {"Zn–As": 2.58, "Ba–Zn": 3.25}, "neighbours": {"Ba": "2 Zn at 3.25 Å and 6 As at 3.37 to 3.50 Å [BaAs₆ octahedron, angles 71 to 101°]", "Zn": "4 As at 2.58 Å and 4 Ba at 3.25 Å [ZnAs₄ tetrahedron, angles 101 to 115°]", "As": "2 Zn at 2.58 Å (79° apart) and 6 Ba at 3.37 to 3.50 Å"}, "shortest_distances_of_other_pairs_Å": {"Zn–Zn": 3.27}, "lowest_mixture_of_other_formulas": [{"formula": "Ba5As4", "space_group": "Cmce", "share_of_atoms": 0.586, "formation_energy_eV_per_atom": -1.375, "structure_is_by_analogy": true}, {"formula": "BaZn2As2", "space_group": "Pnma", "share_of_atoms": 0.349, "formation_energy_eV_per_atom": -0.846, "structure_is_from": "the Materials Project"}, {"formula": "BaZn13", "space_group": "Fm-3c", "share_of_atoms": 0.065, "formation_energy_eV_per_atom": -0.219, "structure_is_from": "the Materials Project"}], "energy_above_that_mixture_meV_per_atom": -57}, "measured": ["Measured at 200 K: a = 6.878 Å, b = 13.399 Å and c = 6.541 Å (Saparov and Bobev, Inorganic Chemistry, 2010; COD 4315625). The relaxed volume is 0.2% larger. In the measured cell, the relaxed fractional coordinates put every atom within 0.02 Å of its measured place.", "Measured: volume 30.14 Å³/atom (200 K, diffraction)."], "structure": {"cell": {"a": 6.873, "b": 13.428, "c": 6.545}, "sites": [["Ba", "8j", 0.1959, 0.3609, 0], ["Zn", "4a", 0, 0, 0.25], ["As", "8j", 0.2012, 0.1074, 0]], "relaxed_in": "r²SCAN+rVV10", "before_relaxation": {"source": "a measured one from the Crystallography Open Database", "space_group": "Ibam", "cell": {"a": 6.878, "b": 13.399, "c": 6.541}, "sites": [["Ba", "8j", 0.1948, 0.3606, 0], ["Zn", "4a", 0, 0, 0.25], ["As", "8j", 0.2026, 0.1083, 0]]}}, "notes_on_the_results": {"notes": ["Through its 6 As, Ba shares faces with 2 Zn, edges with 12 Ba, and corners with 6 Ba (Ba–As–Ba 152 to 169°) and 6 Zn. Through its 4 As, Zn shares faces with 4 Ba, edges with 2 Zn, and corners with 12 Ba.", "Learned potentials relaxed some other structures of this formula and put them higher, and DFT didn't calculate them, so one may still be lower. The nearest is in space group Cmc2_1, and is estimated to lie about 35 meV per atom higher.", "The relaxed crystal is itself among the listed phases, one from the Materials Project, and the Materials Project or the COD lists a sample in its space group.", "No moments survive from a start with parallel spins.", "The band gap is indirect, from a point near k = (0.38, 0, 0) to the zone-boundary point k = (0, 1, 0). The least direct gap lies at the zone-boundary point k = (0, 1, 0). Here k is in the reciprocal axes of the conventional cell.", "At its size, the gap in r²SCAN+rVV10 is typically 20 to 40% too narrow, by our tests, and can be under half the real one."]}, "run_times": {"relaxation_and_ground_state": ["r²SCAN+rVV10 single point, 2 runs (10 atoms): 10 s (128 k-points) and 13 s (32 k-points, spin-polarised) on 4 vCPUs (AMD EPYC).", "r²SCAN+rVV10 relaxation (10 atoms, 72 k-points, 4 steps): 9 s on 16 vCPUs (AMD EPYC).", "r²SCAN+rVV10 single point with band energies (10 atoms, 75 k-points, bands at 97 k-points): 10 s on 16 vCPUs (AMD EPYC).", "r²SCAN+rVV10 single point with band energies (10 atoms, 75 k-points, bands at 30 k-points): 14 s on 4 vCPUs (AMD EPYC).", "Together these used 7.5 vCPU-minutes."]}}